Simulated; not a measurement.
{"property": "hyperfine couplings of a paramagnetic defect, as ESR and ENDOR would see them", "host": "4H-SiC", "formula": "SiC", "defect": "Sc on a site of Si next to a vacancy of C", "symbol": "Sc_Si–v_C", "charge": -2, "spin_S": "1/2", "lies_on": "the hexagonal site of C and the quasi-cubic site of Si", "method": "Every coupling is calculated by DFT, and not measured, in the plane-wave PAW program VASP 6.6.1 (a patched build), with the tensors as in Szász, Hornos, Marsman and Gali (Phys. Rev. B 88, 075202). Each is under its method's name: the screened hybrid HSE06; DD-PBE0, an unscreened hybrid with a share of 1/ε∞ = 0.151 of exact exchange (with ε∞ from r²SCAN in our DFT code); the meta-GGA r²SCAN; or the GGA PBEsol. With less exact exchange a trapped carrier tends to spread further. The cell has 160 sites, on r²SCAN's lattice from our DFT code, with the Γ point alone, a cutoff of 400 eV and the PAW files C, Sc_sv and Si_GW. The starting structure and the spin came from an earlier search over sites, shapes and spins, in r²SCAN and HSE06 in our DFT code. HSE06 relaxed it at that spin, aiming at forces under 0.05 eV/Å. Each method was then made self-consistent at that one structure and spin, from HSE06's orbitals. To show the one k-point's error, which is probably smaller in the hybrids, PBEsol was also run on a 2×2×2 Monkhorst–Pack mesh. The contact term includes VASP's perturbative term for the core's polarisation at C and Sc, which VASP finds with a GGA's potential in every method. It leaves out the frozen core's polarisation at Si. The calculation is scalar-relativistic, with no spin–orbit coupling, and so has no g shift and no orbital term. It has no vibrations either. Nuclear spins, moments and abundances are from EasySpin's table, after Stone (IAEA INDC(NDS)-0658 and 0650).", "lab_check": "For nuclei other than transition-metal guests' own, the method passed its check against 73 measured couplings of 45 centres: HSE06's median error in a coupling's size was 7%, with 65 within 30%. DD-PBE0's was 7%, r²SCAN's 10% and PBEsol's 19%. HSE06's median error in 16 measured quadrupole couplings' sizes was 8%, and 58 of 71 centres had the point group of their source's model. Signs weren't checked, and many of the measured values were read from abstracts or from others' tables. Another 8 measured centres have no finished calculation.", "known_error": "In tests in HSE06 on a few centres, the largest coupling of the atom with the most spin changed by up to 7% in a cell twice as large (5 centres, in SiC, AlN, Si₃N₄ and HfO₂), by up to 3% with a higher cutoff and finer grids (9 centres), and by under 1% when relaxed further (10). In the first two of those tests, weaker couplings changed by up to 11% and 6%. All of those were at the Γ point. For five more centres in smaller cells of InGaZnO₄, In₂O₃ and ZnO, three of them at a mean-value point, the higher cutoff and finer grids changed none by over 4%. In narrower gaps the spin reaches further, and the errors are larger: for Se⁺ in Si, in PBEsol, 512 sites on a mesh changed the nearest Si's coupling by about 20%, and a weaker one by over a factor of two. Each PAW file was tested on a few small radicals or free ions, against all-electron X2C in PySCF in the same functional, with the coupling's operator by our own code. Each isotope below has VASP's error in a for the worst test with s-like spin, and for the worst with pure p or d spin, whose a comes from polarisation alone, where there was such a test. Those errors are percentages of the all-electron HSE06 value, and a positive one lies on the side away from zero. With p or d spin, much of r²SCAN's and PBEsol's difference from HSE06 in a is this error in the core's treatment, so b and the atoms' spins compare the functionals more fairly. The field gradients weren't tested in that way. Quadrupole couplings of B, Zn, Ga, Ge and In may be somewhat off. Searching 61 defects again, with three times the random moves, found a lower state at 7 of their 183 stable charges (4%).", "definitions": "Couplings are for H = S·A·I, with the state's whole spin S, and include the sign of the isotope's magnetic moment. The isotropic part a is the contact term. The axial part b is half of the dipolar principal value of largest size, so an axial tensor has a + 2b along its axis and a − b across it. At g = 2, 28.0 MHz splits a line by 1 mT. Vzz is the electric field gradient's principal value of largest size, and η is |Vxx − Vyy|/|Vzz|. In the methods other than HSE06, b and Vzz are from the principal values whose axes lie nearest to HSE06's. An atom's spin is the net spin, in electrons, of all the space that is nearer to it than to any other atom, so a vacancy's is shared among its neighbours. The parts by angular momentum are those within its PAW sphere, which misses much of a diffuse orbital and can take in some of a neighbour's. Places are in Å from the defect's middle. They and the axes are in the Cartesian frame of the primitive cell below. A small v is a vacancy.", "structure_in_HSE06": {"in_words": "One Sc lies 0.44 Å from a 4-fold site of Si, with 4 C at 2.18 to 2.95 Å and 3 Si at 2.67 to 2.73 Å. A 4-fold site of C is empty, 1.47 Å from the Sc.", "atoms_as_element_x_y_z_spin": ["Sc 0.00 0.71 0.18 0.22", "Si 1.46 -1.57 0.50 0.21", "Si -1.45 -1.58 0.49 0.21", "Si 0.00 -0.69 -2.09 0.02", "C -1.69 2.03 -0.25 0.00", "C 1.69 2.02 -0.25 0.00", "C 0.00 1.02 2.43 0.00"]}, "spin_on_all_atoms_by_element": {"HSE06": {"C": 0.24, "Sc": 0.22, "Si": 0.54}, "DD-PBE0": {"C": 0.25, "Sc": 0.21, "Si": 0.54}, "r²SCAN": {"C": 0.25, "Sc": 0.21, "Si": 0.54}, "PBEsol": {"C": 0.28, "Sc": 0.2, "Si": 0.53}, "PBEsol on the mesh": {"C": 0.28, "Sc": 0.2, "Si": 0.53}}, "isotopes": {"⁴⁵Sc": {"I": "7/2", "γ/2π_MHz/T": 10.359, "Q_barn": -0.22, "natural_abundance_percent": 100.0, "tests_on_radicals": {"with pure d spin": {"all_electron_a_in_HSE06_MHz": -230, "VASP's_error_percent": {"HSE06": 3, "r²SCAN": -24, "PBEsol": 4}}, "with s-like spin": {"all_electron_a_in_HSE06_MHz": 1569, "VASP's_error_percent": {"HSE06": -4, "r²SCAN": 1, "PBEsol": -4}}, "VASP's_error_in_b_in_HSE06_percent": 13}}, "²⁹Si": {"I": "1/2", "γ/2π_MHz/T": -8.465, "natural_abundance_percent": 4.6832, "tests_on_radicals": {"with s-like spin": {"all_electron_a_in_HSE06_MHz": -416, "VASP's_error_percent": {"HSE06": 1, "r²SCAN": -5, "PBEsol": 2}}, "with pure p spin": {"all_electron_a_in_HSE06_MHz": -145, "VASP's_error_percent": {"HSE06": 3, "r²SCAN": -15, "PBEsol": 8}}, "VASP's_error_in_b_in_HSE06_percent": -1}}, "¹³C": {"I": "1/2", "γ/2π_MHz/T": 10.708, "natural_abundance_percent": 1.07, "tests_on_radicals": {"with s-like spin": {"all_electron_a_in_HSE06_MHz": 288, "VASP's_error_percent": {"HSE06": 1, "r²SCAN": 9, "PBEsol": 5}}, "with pure p spin": {"all_electron_a_in_HSE06_MHz": 83.2, "VASP's_error_percent": {"HSE06": 5, "r²SCAN": 40, "PBEsol": 19}}, "VASP's_error_in_b_in_HSE06_percent": 3}}}, "about_the_shells": "No symmetry was imposed on the runs. The approximate point group has those of the crystal's operations that keep the nearby atoms within 0.07 Å (0.2 Å in a flexible network, if its bonds match), and the main spins and their couplings within 15%, in HSE06 or on a mesh if one was run. Spins and tensors are averaged over it, since the supercell and its k-point often have less symmetry than the defect. Where they split like nuclei by more than that, the group found is too low. A shell is the nuclei of one element that lie about as far from the defect's middle and whose principal values match within about 5% of the largest, by symmetry or by chance. Its values are their mean, and its place, neighbours and axis are those of one of them. Only the defect's own atoms, those with the most spin and the most strongly coupled are given, and none that lies nearly as close to the defect's image in the next cell. The values are for one frozen structure, whose spin can be gathered on fewer atoms than ESR finds. A real centre that hops or tunnels between like distortions shows their average, and one on another of the host's sites may differ.", "approximate_point_group": "Cs", "shells": [{"nucleus": "⁴⁵Sc", "count": 1, "role": "the defect's own and the one with the most spin in HSE06", "place_Å": "0.00 0.71 0.18", "neighbours": "4 C at 2.18 to 2.95 Å", "spin_on_each_atom": {"HSE06": 0.218, "DD-PBE0": 0.213, "r²SCAN": 0.212, "PBEsol": 0.199, "PBEsol on the mesh": 0.195}, "spin_in_its_sphere_in_HSE06": {"s": 0.003, "p": 0.033, "d": 0.129}, "isotropic_a_MHz": {"r²SCAN": 47.2}, "core's_part_of_a_in_HSE06_MHz": -22.9, "axial_b_MHz": {"HSE06": 28.1, "DD-PBE0": 28.2, "r²SCAN": 27.6, "PBEsol": 28.4, "PBEsol on the mesh": 28.2}, "principal_values_in_HSE06_MHz": [74.2, -19.3, -0.88], "axis_of_b_in_HSE06": "1.00 0.00 0.00", "quadrupole_coupling_eQVzz/h_MHz": {"PBEsol": -0.84, "PBEsol on the mesh": -1.64}, "η_in_HSE06": 0.2}, {"nucleus": "²⁹Si", "count": 2, "place_Å": "-1.45 -1.58 0.49", "from_the_nearest_atom_with_the_most_spin_Å": 2.73, "neighbours": "3 C at 1.90 to 1.95 Å", "spin_on_each_atom": {"HSE06": 0.208, "DD-PBE0": 0.203, "r²SCAN": 0.209, "PBEsol": 0.189, "PBEsol on the mesh": 0.185}, "spin_in_its_sphere_in_HSE06": {"s": 0.03, "p": 0.072, "d": 0.005}, "isotropic_a_MHz": {"HSE06": -273, "DD-PBE0": -259, "r²SCAN": -285, "PBEsol": -235, "PBEsol on the mesh": -233}, "axial_b_MHz": {"HSE06": -25.9, "DD-PBE0": -24.9, "r²SCAN": -26.0, "PBEsol": -22.3, "PBEsol on the mesh": -21.7}, "principal_values_in_HSE06_MHz": [-324, -250, -244], "axis_of_b_in_HSE06": "0.68 0.67 -0.31"}, {"nucleus": "¹³C", "count": 2, "place_Å": "-3.07 -0.71 -0.18", "from_the_nearest_atom_with_the_most_spin_Å": 3.4, "neighbours": "4 Si at 1.88 to 1.95 Å", "spin_on_each_atom": {"HSE06": 0.071, "DD-PBE0": 0.071, "r²SCAN": 0.071, "PBEsol": 0.07, "PBEsol on the mesh": 0.069}, "spin_in_its_sphere_in_HSE06": {"s": 0.009, "p": 0.032}, "isotropic_a_MHz": {"HSE06": 58.1, "DD-PBE0": 56.5, "r²SCAN": 64.3, "PBEsol": 53.1, "PBEsol on the mesh": 53.3}, "core's_part_of_a_in_HSE06_MHz": -5.31, "axial_b_MHz": {"HSE06": 5.91, "DD-PBE0": 5.87, "r²SCAN": 6.0, "PBEsol": 5.68, "PBEsol on the mesh": 5.56}, "principal_values_in_HSE06_MHz": [69.9, 52.3, 52.0], "axis_of_b_in_HSE06": "0.98 0.02 0.17"}, {"nucleus": "²⁹Si", "count": 2, "place_Å": "-4.60 -1.60 0.44", "from_the_nearest_atom_with_the_most_spin_Å": 5.15, "neighbours": "4 C at 1.88 to 1.89 Å", "spin_on_each_atom": {"HSE06": 0.021, "DD-PBE0": 0.022, "r²SCAN": 0.022, "PBEsol": 0.022, "PBEsol on the mesh": 0.023}, "spin_in_its_sphere_in_HSE06": {"s": 0.004, "p": 0.009, "d": 0.003}, "isotropic_a_MHz": {"HSE06": -33.2, "DD-PBE0": -33.5, "r²SCAN": -36.3, "PBEsol": -34.5, "PBEsol on the mesh": -39.3}, "axial_b_MHz": {"HSE06": -3.36, "DD-PBE0": -3.37, "r²SCAN": -3.55, "PBEsol": -3.32, "PBEsol on the mesh": -3.2}, "principal_values_in_HSE06_MHz": [-40.0, -30.3, -29.5], "axis_of_b_in_HSE06": "0.62 0.60 -0.51"}, {"nucleus": "²⁹Si", "count": 1, "place_Å": "0.00 -0.69 -2.09", "from_the_nearest_atom_with_the_most_spin_Å": 2.67, "neighbours": "3 C at 1.91 to 1.92 Å", "spin_on_each_atom": {"HSE06": 0.021, "DD-PBE0": 0.022, "r²SCAN": 0.019, "PBEsol": 0.028, "PBEsol on the mesh": 0.029}, "spin_in_its_sphere_in_HSE06": {"s": -0.003, "p": -0.005, "d": 0.005}, "isotropic_a_MHz": {"HSE06": 26.1, "DD-PBE0": 24.2, "r²SCAN": 27.9, "PBEsol": 16.6, "PBEsol on the mesh": 17.8}, "axial_b_MHz": {"HSE06": 1.01, "DD-PBE0": 0.93, "r²SCAN": 1.24, "PBEsol": 0.57, "PBEsol on the mesh": 0.57}, "principal_values_in_HSE06_MHz": [28.1, 25.4, 24.8], "axis_of_b_in_HSE06": "0.00 -0.11 0.99"}, {"nucleus": "¹³C", "count": 2, "place_Å": "-1.56 -1.63 2.39", "from_the_nearest_atom_with_the_most_spin_Å": 3.58, "neighbours": "4 Si at 1.85 to 1.90 Å", "spin_on_each_atom": {"HSE06": 0.017, "DD-PBE0": 0.017, "r²SCAN": 0.016, "PBEsol": 0.018, "PBEsol on the mesh": 0.017}, "spin_in_its_sphere_in_HSE06": {"s": 0.002, "p": 0.007}, "isotropic_a_MHz": {"HSE06": 9.03, "DD-PBE0": 8.87, "r²SCAN": 10.2, "PBEsol": 8.62, "PBEsol on the mesh": 8.56}, "core's_part_of_a_in_HSE06_MHz": -1.37, "axial_b_MHz": {"HSE06": 1.88, "DD-PBE0": 1.88, "r²SCAN": 1.94, "PBEsol": 1.86, "PBEsol on the mesh": 1.78}, "principal_values_in_HSE06_MHz": [12.8, 7.37, 6.94], "axis_of_b_in_HSE06": "-0.55 -0.52 0.65"}, {"nucleus": "²⁹Si", "count": 2, "place_Å": "-3.08 -2.49 2.98", "from_the_nearest_atom_with_the_most_spin_Å": 5.25, "neighbours": "4 C at 1.85 to 1.89 Å", "spin_on_each_atom": {"HSE06": 0.006, "DD-PBE0": 0.007, "r²SCAN": 0.006, "PBEsol": 0.007, "PBEsol on the mesh": 0.007}, "spin_in_its_sphere_in_HSE06": {"s": 0.001, "p": 0.002, "d": 0.001}, "isotropic_a_MHz": {"HSE06": -10.0, "DD-PBE0": -10.2, "r²SCAN": -10.2, "PBEsol": -10.5, "PBEsol on the mesh": -10.4}, "axial_b_MHz": {"HSE06": -1.06, "DD-PBE0": -1.07, "r²SCAN": -1.09, "PBEsol": -1.09, "PBEsol on the mesh": -1.05}, "principal_values_in_HSE06_MHz": [-12.1, -9.03, -8.89], "axis_of_b_in_HSE06": "0.93 0.34 -0.11"}, {"nucleus": "²⁹Si", "count": 2, "caution": "Some of these results are doubtful; see the notes after them.", "place_Å": "3.06 -4.24 0.44", "from_the_nearest_atom_with_the_most_spin_Å": 5.83, "neighbours": "4 C at 1.87 to 1.89 Å", "spin_on_each_atom": {"HSE06": 0.003, "DD-PBE0": 0.003, "r²SCAN": 0.003, "PBEsol": 0.004, "PBEsol on the mesh": 0.004}, "spin_in_its_sphere_in_HSE06": {"s": 0.001, "p": 0.001}, "isotropic_a_MHz": {"HSE06": -9.55, "DD-PBE0": -10.2, "r²SCAN": -9.96, "PBEsol": -11.7, "PBEsol on the mesh": -5.91}, "axial_b_MHz": {"HSE06": -0.37, "DD-PBE0": -0.38, "r²SCAN": -0.33, "PBEsol": -0.4, "PBEsol on the mesh": -0.5}, "principal_values_in_HSE06_MHz": [-10.3, -9.23, -9.14], "axis_of_b_in_HSE06": "0.85 -0.29 0.44", "notes_on_the_results": {"caution": ["Between the one k-point and the mesh, PBEsol differs by over a third in this shell's largest hyperfine coupling, so every method is rough there."]}}], "agreement_between_methods": {"about": "Each is against HSE06. The overlap is 1 − Σ|s − s′|/Σ(|s| + |s′|) over all atoms, and is 1 where their spins are the same. The counts and the mean are over the shells above that have a principal value of 5 MHz or more in HSE06, and the mean is of the changes' sizes, in the principal value whose axis lies nearest to that of HSE06's largest.", "DD-PBE0": {"overlap_of_the_atoms'_spins": 0.98, "shells_with_the_same_sign_of_a": "8 of 8", "same_strongest_shell": true, "mean_change_in_the_largest_principal_value_percent": 3}, "r²SCAN": {"overlap_of_the_atoms'_spins": 0.98, "shells_with_the_same_sign_of_a": "8 of 8", "same_strongest_shell": true, "mean_change_in_the_largest_principal_value_percent": 10}, "PBEsol": {"overlap_of_the_atoms'_spins": 0.94, "shells_with_the_same_sign_of_a": "8 of 8", "same_strongest_shell": true, "mean_change_in_the_largest_principal_value_percent": 13}}, "host_crystal": {"space_group": "P6_3mc", "primitive_cell_Å": ["3.0779 0.0000 0.0000", "-1.5390 2.6655 0.0000", "0.0000 0.0000 10.0772"], "supercell_matrix": [[0, 4, 0], [2, -1, -1], [-5, -2, 0]], "nearest_image_Å": 12.3}, "run_times": ["a rough start in PBEsol or PBEsol+U, an HSE06 relaxation, and the couplings in HSE06 and then in the three other methods, and in PBEsol on a mesh, in VASP (159 atoms): 1,944 s on 16 vCPUs (Intel Xeon)."]}